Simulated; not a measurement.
{"formula": "Ti3Al", "space_group": "P6_3/mmc", "property": "a calculation that gave no result", "of": {"calculation": "a core-hole calculation", "settings": {"element": "Al", "functional": "hse06"}}, "method": {"name": "a core-hole calculation in HSE06, for the crystal as relaxed in r²SCAN", "program": "our DFT code"}, "caution": "The crystal's structure or ground state is in some doubt; see the notes after the results.", "structure": {"cell": {"a": 5.747, "c": 4.631}, "sites": [["Ti", "6h", 0.8298, 0.6596, 0.25], ["Al", "2c", "1/3", "2/3", 0.25]], "relaxed_in": "r²SCAN", "starting_structure": "a calculated one from the Materials Project"}, "ground_state": {"method": "r²SCAN", "program": "our DFT code", "energy_above_hull_meV_per_atom": 0, "magnetic_order": "none"}, "notes_on_the_results": {"notes": ["Our DFT code gave no binding energy, since with the hole the supercell's moments or occupations changed by more than it allows for a hole.", "The remaining notes are on the crystal's structure and ground state.", "Only estimates put some other structures of this formula higher, so one may still be lower. They rest partly on a stored DFT result in VASP's r²SCAN, shifted by a fit to the scale of our DFT code's r²SCAN, and partly on a structure that a learned potential relaxed, and DFT didn't."]}, "run_times": {"this_calculation": ["Our DFT code, HSE06 single point (8 atoms, 384 k-points): 2.2 min on 16 vCPUs (AMD EPYC).", "Our DFT code, HSE06 ΔSCF core-level binding energy from a ground state and a spin-polarised core-hole run, with its final state rejected (48 atoms, 4×4×4 k-mesh): 3.4 h on 32 vCPUs (Intel Xeon).", "Together these used 108 vCPU-hours."]}}